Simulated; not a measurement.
{"formula": "Eu5Zr3S12", "space_group": "P-62m", "property": "Mössbauer parameters", "of": {"nucleus": "151Eu"}, "method": {"name": "r²SCAN", "program": "dft", "known_error": "These runs use the DFT code's usual PAW data, as the ground state did."}, "notes": ["The parameters are for atoms at rest. Velocities are for the γ ray of 21.54 keV. The coupling is eQVzz, for the ground level's tabulated quadrupole moment Q of +903 mb (Stone, IAEA, INDC(NDS)-0833, 2021). A site's number counts its element's sites in the structure's order.", "The isomer shift is against EuF₃, from the density at the nucleus by a straight line that is fitted to the measured shifts of 26 sites. It spreads the shifts of Eu(II) about half as widely again as they are measured. For Eu(III) it has held only in oxides and a fluoride. Beside Cl and Br, r²SCAN left that ion partly divalent, and its shift 4 mm/s too low. We haven't compared this nucleus's calculated couplings with measured ones.", "Spin–orbit coupling is left out, which can move the gradients at and beside Eu. In our tests it moved some heavy elements' by next to nothing, and Bi's in Bi₂Se₃ by over half.", "The gradients are those of the magnetic state, whose order, uneven filling of the orbitals or slight distortion can give a site a gradient or an asymmetry that the structure's symmetry forbids.", "In a metal, Eu that is really trivalent or of intermediate valence can come out too nearly divalent, with a shift that is several mm/s too low.", "The remaining notes are on the crystal's structure and ground state.", "r²SCAN can make the volume of a compound of divalent Eu 5% too small.", "r²SCAN can choose the wrong magnetic order in a metal."], "caution": "The crystal's structure or ground state is in some doubt; see the notes after the results.", "structure": {"cell": {"a": 11.714, "c": 3.915}, "sites": [["Eu", "2c", "1/3", "2/3", 0], ["Eu", "3f", 0.2866, 0, 0], ["Zr", "3g", 0.6745, 0, 0.5], ["S", "3f", 0.5327, 0, 0], ["S", "3f", 0.8221, 0, 0], ["S", "6k", 0.196, 0.4477, 0.5]], "relaxed_in": "r²SCAN", "starting_structure": "a calculated one from the Materials Project"}, "values": {"sites": {"Eu1": {"isomer_shift_mm_per_s": -9.0, "quadrupole_coupling_mm_per_s": -16.0, "Vzz_1e21_V_per_m2": -12.7, "asymmetry": 0, "Vzz_axis": "along c"}, "Eu2": {"isomer_shift_mm_per_s": -6.7, "quadrupole_coupling_mm_per_s": 8.82, "Vzz_1e21_V_per_m2": 7.02, "asymmetry": 0.44, "Vzz_axis": "along c"}}, "mean_isomer_shift_mm_per_s": -7.6}, "ground_state": {"method": "r²SCAN", "program": "dft", "energy_above_hull_meV_per_atom": 0, "magnetic_order": "ferromagnetic", "kind_of_order_is_decided_in_this_method": false}, "notes_on_the_results": {"notes": ["No hyperfine field is given, since in our tests at Eu and Gd its contact part was 3 to 8 times the whole measured field.", "The remaining notes are on the crystal's structure and ground state.", "The magnetic order is undecided, since the lowest states are too close to rank with confidence.", "A non-collinear magnetic order, of which none was calculated, is likely to be lower.", "r²SCAN puts europium's filled 4f states too high, which often closes a gap, and then makes its magnetic order unreliable. In that functional the crystal's electrons nearly fill whole bands, so the real one may well be a semiconductor."]}, "run_times": {"this_property": ["r²SCAN single point with electric field gradients (20 atoms, 576 k-points, spin-polarised): 5.0 min on 16 vCPUs (Intel Xeon).", "r²SCAN single point with electric field gradients on a coarser k-mesh as a check (20 atoms, 325 k-points, spin-polarised): 8.7 min on 4 vCPUs (Intel Xeon).", "Together these used 1.9 vCPU-hours."]}}